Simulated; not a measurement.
{"material": "amorphous Ge₅Te₈₅Se₁₀", "nominal_atomic_percent": {"Ge": 5.0, "Se": 10.0, "Te": 85.0}, "how_its_cells_were_made": "A learned potential (a NEP) cooled 6 melts of about 100 atoms (starting temperature 1200 K) at 0.7 K/ps, under 0.3 GPa, and another, PET-MAD, annealed them. VASP, in r²SCAN+rVV10 without spin, then relaxed each glass's atoms and volume at 0 K. The melts were cooled under a load, which was chosen to bring six trial glasses near their measured densities. So fast a quench leaves more disorder than a real glass has, and the composition may really crystallise or unmix.", "cell": "Number 6 of 6. One cell's values scatter about the glass's.", "atoms_in_the_cell": {"Ge": 5, "Se": 10, "Te": 85}, "structure": {"method": "A learned potential's quench, last relaxed in r²SCAN+rVV10 by our DFT code.", "cubic_cell_side_angstrom": 15.243, "positions_angstrom": {"Ge": [[13.07, 7.39, 5.23], [5.45, 3.44, 7.56], [6.09, 7.71, 6.71], [12.63, 10.96, 4.59], [8.7, 1.7, 8.48]], "Se": [[3.88, 8.39, 5.71], [6.57, 1.35, 7.37], [11.89, 11.96, 6.61], [14.36, 2.54, 6.81], [10.46, 5.16, 13.95], [11.56, 8.87, 4.1], [12.63, 6.28, 1.73], [14.28, 8.88, 9.52], [1.68, 7.24, 3.0], [14.9, 14.11, 13.13]], "Te": [[6.9, 0.74, 13.79], [10.0, 5.66, 3.33], [2.61, 12.6, 6.01], [14.69, 14.62, 7.73], [11.85, 12.54, 2.65], [6.55, 12.72, 14.53], [15.23, 10.04, 11.66], [12.21, 15.02, 3.93], [3.56, 1.18, 4.86], [15.05, 14.91, 4.38], [0.16, 13.11, 2.3], [15.12, 8.57, 6.24], [7.78, 6.13, 13.52], [12.4, 13.51, 11.54], [2.72, 4.04, 10.34], [14.22, 11.98, 8.26], [8.9, 4.84, 5.85], [13.27, 6.69, 10.63], [0.09, 5.55, 12.05], [14.4, 2.72, 11.42], [3.0, 14.16, 8.35], [8.83, 8.33, 14.92], [13.74, 0.62, 15.21], [5.71, 5.2, 5.5], [12.17, 6.18, 7.4], [8.76, 4.24, 9.16], [10.15, 13.26, 9.81], [8.63, 12.92, 6.06], [9.56, 7.27, 7.13], [13.11, 0.39, 9.94], [3.76, 10.48, 11.22], [7.41, 3.46, 1.53], [4.09, 7.62, 2.12], [1.13, 12.18, 10.28], [5.36, 4.68, 9.92], [10.45, 13.93, 14.52], [2.87, 2.84, 7.1], [5.74, 14.19, 2.48], [10.76, 9.94, 8.57], [2.9, 5.62, 6.14], [8.39, 14.88, 3.26], [9.71, 7.99, 10.39], [3.18, 8.07, 9.96], [2.53, 2.1, 12.75], [7.67, 11.98, 11.92], [12.02, 2.66, 5.7], [12.85, 8.39, 13.56], [11.97, 3.7, 10.39], [10.29, 9.53, 12.71], [0.03, 11.93, 14.31], [5.13, 1.89, 0.74], [10.46, 0.67, 6.8], [8.12, 10.79, 7.79], [0.1, 8.79, 1.78], [3.06, 12.28, 2.83], [0.56, 7.45, 14.49], [15.01, 5.07, 6.9], [0.88, 4.64, 0.25], [13.15, 4.42, 0.06], [5.63, 10.08, 0.04], [3.09, 11.13, 0.11], [4.15, 5.53, 0.25], [7.58, 3.3, 11.63], [3.05, 9.81, 7.72], [2.6, 0.1, 14.97], [3.83, 13.39, 12.95], [4.89, 6.78, 13.21], [5.73, 12.58, 6.18], [7.62, 2.18, 4.0], [8.96, 12.19, 0.82], [8.76, 0.26, 10.71], [3.34, 3.06, 2.88], [5.93, 11.54, 3.42], [7.6, 6.97, 2.63], [4.22, 0.4, 11.22], [12.93, 10.62, 15.24], [7.55, 8.84, 4.67], [5.49, 13.34, 9.1], [0.02, 10.76, 4.36], [6.43, 9.63, 11.32], [12.37, 2.29, 1.82], [10.43, 2.94, 12.76], [9.25, 1.15, 0.07], [0.85, 1.79, 1.3], [14.04, 5.35, 3.88]]}}, "density": {"method": "The volume that VASP's r²SCAN+rVV10 gave after the learned potential's quench.", "known_error": "It was about 4% under the measured density in 32 chalcogenide glasses and films.", "g_per_cm3": 5.63}, "thermal_conductivity": {"method": "Calculated by the harmonic theory of Allen and Feldman, in r²SCAN+rVV10 without spin, by our plane-wave PAW DFT code. That relaxed the cell's atoms again at its volume, to 0.003 eV/Å, and found its force constants by perturbation theory, at 300 eV and Γ. They were interpolated to 4×4×4 wavevectors. The long-ranged forces of the Born charges are left out in this cell, where the filled and empty levels at that k-point, which may be a defect's, lie within 0.5 eV, and the levels there are smeared by 0.05 eV. A mode's diffusivity sums its couplings to the others by the heat flux, and we gave that sum's delta function a Gaussian's standard deviation of 0.26 meV, which is four spacings of the lower half of the modes. The modes have Bose–Einstein statistics, and the structure is frozen at every temperature. Anharmonicity, the long free paths of sound waves, any electrons' heat and a film's interfaces are left out.", "known_error": "It usually reads low, and it failed its check on changes. For about 35 chalcogenide glasses and films at room temperature, it gave a median of about 0.75 of the measured value, and 0.6 to 1.15 for eight in ten. Most bulk selenides read about 0.7, as did Ge₂Sb₂Te₅, the best-measured film, while one laboratory's films and two Te-rich glasses mostly read high. It followed the changes among bulk Ge–Ga–Se glasses, but among like tellurides it did worse than assuming none. Other temperatures are unchecked, and many such glasses soften or crystallise below 600 K.", "at_300_k_w_per_m_k": 0.146, "along_x_y_and_z_at_300_k_w_per_m_k": [0.15, 0.142, 0.145], "by_temperature_w_per_m_k": {"100 K": 0.138, "150 K": 0.143, "200 K": 0.145, "250 K": 0.145, "300 K": 0.146, "400 K": 0.146, "500 K": 0.146, "600 K": 0.147}}, "run_times": ["r²SCAN+rVV10 relaxation, perturbation theory and Allen–Feldman sums in our DFT code (100 atoms): 4,588 s on 16 vCPUs (AMD EPYC)."]}